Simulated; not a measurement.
{"material": "amorphous MgZrO₃ on 4H-SiC", "family": "amorphous insulators on GaN and silicon carbide", "design": {"channel": "4H-SiC", "host": "Mg", "guest": "Zr", "share": 0.5, "nitrogen": 0}, "what": "one periodic stack of amorphous MgZrO₃ and 4H-SiC(0001), with two interfaces", "formula": "Mg21Zr21C120H24O75Si120", "method": "Quenched from the melt with the learned potential PET-MAD, and partly relaxed in r²SCAN with the channel's inner planes held. The barriers use this stack's line-up, HSE06 edges for the channel, and dielectric-dependent PBE0 edges for the vibrating glass. The channel is two mirrored halves, whose backs are capped with hydrogen and face each other across a gap.", "check_against_measurements": {"summary": "Barriers for holes were compared with 18 photoemission values from three groups, mostly of simple oxides on GaN. A change of insulator within one group's values was 0.63 eV off, against 1.03 eV for predicting no change, but among the metal oxides alone it was hardly better than predicting no change. Barriers for electrons failed the same check (1.6 eV off, no better than no change), and oxynitrides, the interface's own dipole and the other properties are unchecked.", "properties": {"barrier for holes": {"bar": "missed, with an error in a change of 0.63 eV, where 0.5 was allowed and predicting no change gives 1.03", "least_change_taken_as_resolved": "0.65 eV"}}, "failed": {"barrier for electrons": "an error in a change of 1.63 eV, against a bar of 0.50 and 1.60 for predicting no change"}}, "caveats": ["The hybrid's gaps of these glasses can miss those of real films by about 2 eV either way. Silica's is 9.9 eV against a measured 8.9 (Afanas'ev and Stesmans, 2000), and MgO's barriers on GaN are 2.3 eV for holes and 0.1 for electrons, against a measured 1.2 and 2.8 (Supardan and colleagues, 2019)."], "caution": "Some of these results are doubtful; see the notes after them.", "quench_ps": 13.8, "barriers_ev": {"electrons": 0.455, "holes": 2.371}, "r2scan_gap_at_one_k_point_ev": 2.749, "largest_force_left_ev_angstrom": 0.071, "structure_from_learned_potential": {"lattice_angstrom": [[9.228, 5.328, 0.0], [-9.228, 5.328, 0.0], [0.0, 0.0, 43.764]], "sites_fractional": [["Si", 0.002, 0.5021, 0.6264], ["Si", 0.1704, 0.8373, 0.6256], ["Si", 0.003, 0.0032, 0.6253], ["Si", 0.1675, 0.3357, 0.6278], ["Si", 0.3369, 0.6671, 0.6257], ["Si", 0.3383, 0.1685, 0.6271], ["Si", 0.5005, 0.5002, 0.6255], ["Si", 0.6698, 0.8374, 0.6244], ["Si", 0.5008, 0.0016, 0.6261], ["Si", 0.6709, 0.3384, 0.6267], ["Si", 0.8379, 0.671, 0.6261], ["Si", 0.8379, 0.1717, 0.6262], ["C", 0.1696, 0.6691, 0.6123], ["C", 0.3355, 0.0023, 0.6117], ["C", 0.1712, 0.1702, 0.6128], ["C", 0.3351, 0.5004, 0.6119], ["C", 0.5016, 0.835, 0.6115], ["C", 0.5027, 0.3354, 0.6121], ["C", 0.6687, 0.668, 0.6122], ["C", 0.8363, 0.0036, 0.6113], ["C", 0.6686, 0.1698, 0.6124], ["C", 0.8365, 0.5038, 0.6121], ["C", 0.003, 0.8354, 0.6115], ["C", 0.003, 0.337, 0.6119], ["Si", 0.167, 0.6669, 0.5688], ["Si", 0.3335, 0.0005, 0.5686], ["Si", 0.1677, 0.1676, 0.5692], ["Si", 0.3333, 0.4997, 0.5687], ["Si", 0.5, 0.8336, 0.5684], ["Si", 0.5002, 0.3334, 0.5688], ["Si", 0.6669, 0.6666, 0.5686], ["Si", 0.8339, 0.0009, 0.5684], ["Si", 0.667, 0.1674, 0.569], ["Si", 0.8339, 0.5005, 0.5688], ["Si", 0.0005, 0.8334, 0.5685], ["Si", 0.0005, 0.3339, 0.5689], ["C", 0.1667, 0.5, 0.5544], ["C", 0.3333, 0.8333, 0.5544], ["C", 0.1667, 1.0, 0.5544], ["C", 0.3333, 0.3333, 0.5544], ["C", 0.5, 0.6667, 0.5544], ["C", 0.5, 0.1667, 0.5544], ["C", 0.6667, 0.5, 0.5544], ["C", 0.8333, 0.8333, 0.5544], ["C", 0.6667, 1.0, 0.5544], ["C", 0.8333, 0.3333, 0.5544], ["C", 0.0, 0.6667, 0.5544], ["C", 0.0, 0.1667, 0.5544], ["Si", 0.1667, 0.5, 0.5111], ["Si", 0.3333, 0.8333, 0.5111], ["Si", 0.1667, 1.0, 0.5111], ["Si", 0.3333, 0.3333, 0.5111], ["Si", 0.5, 0.6667, 0.5111], ["Si", 0.5, 0.1667, 0.5111], ["Si", 0.6667, 0.5, 0.5111], ["Si", 0.8333, 0.8333, 0.5111], ["Si", 0.6667, 1.0, 0.5111], ["Si", 0.8333, 0.3333, 0.5111], ["Si", 0.0, 0.6667, 0.5111], ["Si", 0.0, 0.1667, 0.5111], ["C", 0.1667, 0.6667, 0.4967], ["C", 0.3333, 0.0, 0.4967], ["C", 0.1667, 0.1667, 0.4967], ["C", 0.3333, 0.5, 0.4967], ["C", 0.5, 0.8333, 0.4967], ["C", 0.5, 0.3333, 0.4967], ["C", 0.6667, 0.6667, 0.4967], ["C", 0.8333, 0.0, 0.4967], ["C", 0.6667, 0.1667, 0.4967], ["C", 0.8333, 0.5, 0.4967], ["C", 0.0, 0.8333, 0.4967], ["C", 0.0, 0.3333, 0.4967], ["Si", 0.1667, 0.6667, 0.4536], ["Si", 0.3333, 0.0, 0.4536], ["Si", 0.1667, 0.1667, 0.4536], ["Si", 0.3333, 0.5, 0.4536], ["Si", 0.5, 0.8333, 0.4536], ["Si", 0.5, 0.3333, 0.4536], ["Si", 0.6667, 0.6667, 0.4536], ["Si", 0.8333, 0.0, 0.4536], ["Si", 0.6667, 0.1667, 0.4536], ["Si", 0.8333, 0.5, 0.4536], ["Si", 0.0, 0.8333, 0.4536], ["Si", 0.0, 0.3333, 0.4536], ["C", 1.0, 0.5, 0.4393], ["C", 0.1667, 0.8333, 0.4393], ["C", 0.0, 0.0, 0.4393], ["C", 0.1667, 0.3333, 0.4393], ["C", 0.3333, 0.6667, 0.4393], ["C", 0.3333, 0.1667, 0.4393], ["C", 0.5, 0.5, 0.4393], ["C", 0.6667, 0.8333, 0.4393], ["C", 0.5, 1.0, 0.4393], ["C", 0.6667, 0.3333, 0.4393], ["C", 0.8333, 0.6667, 0.4393], ["C", 0.8333, 0.1667, 0.4393], ["Si", 1.0, 0.5, 0.3961], ["Si", 0.1667, 0.8333, 0.3961], ["Si", 0.0, 0.0, 0.3961], ["Si", 0.1667, 0.3333, 0.3961], ["Si", 0.3333, 0.6667, 0.3961], ["Si", 0.3333, 0.1667, 0.3961], ["Si", 0.5, 0.5, 0.3961], ["Si", 0.6667, 0.8333, 0.3961], ["Si", 0.5, 1.0, 0.3961], ["Si", 0.6667, 0.3333, 0.3961], ["Si", 0.8333, 0.6667, 0.3961], ["Si", 0.8333, 0.1667, 0.3961], ["C", 0.1667, 0.6667, 0.3816], ["C", 0.3333, 0.0, 0.3816], ["C", 0.1667, 0.1667, 0.3816], ["C", 0.3333, 0.5, 0.3816], ["C", 0.5, 0.8333, 0.3816], ["C", 0.5, 0.3333, 0.3816], ["C", 0.6667, 0.6667, 0.3816], ["C", 0.8333, 0.0, 0.3816], ["C", 0.6667, 0.1667, 0.3816], ["C", 0.8333, 0.5, 0.3816], ["C", 0.0, 0.8333, 0.3816], ["C", 0.0, 0.3333, 0.3816], ["H", 0.1667, 0.6667, 0.3572], ["H", 0.3333, 0.0, 0.3572], ["H", 0.1667, 0.1667, 0.3572], ["H", 0.3333, 0.5, 0.3572], ["H", 0.5, 0.8333, 0.3572], ["H", 0.5, 0.3333, 0.3572], ["H", 0.6667, 0.6667, 0.3572], ["H", 0.8333, 0.0, 0.3572], ["H", 0.6667, 0.1667, 0.3572], ["H", 0.8333, 0.5, 0.3572], ["H", 0.0, 0.8333, 0.3572], ["H", 0.0, 0.3333, 0.3572], ["Si", 0.9975, 0.4991, 0.9998], ["Si", 0.1626, 0.8337, 0.9997], ["Si", 0.9984, 0.0007, 0.9997], ["Si", 0.1637, 0.3363, 0.9993], ["Si", 0.331, 0.6718, 0.999], ["Si", 0.3333, 0.1719, 0.0002], ["Si", 0.497, 0.504, 0.9991], ["Si", 0.6676, 0.837, 0.9989], ["Si", 0.4978, 0.0019, 0.9998], ["Si", 0.6657, 0.3356, 0.0003], ["Si", 0.8302, 0.667, 0.9973], ["Si", 0.8328, 0.1679, 0.0017], ["C", 0.1642, 0.6679, 0.0139], ["C", 0.3307, 0.0018, 0.0135], ["C", 0.1652, 0.1694, 0.0137], ["C", 0.3307, 0.5036, 0.0134], ["C", 0.4989, 0.8355, 0.0135], ["C", 0.4989, 0.3375, 0.0142], ["C", 0.6653, 0.6683, 0.0133], ["C", 0.8334, 0.0013, 0.0146], ["C", 0.6643, 0.1672, 0.0145], ["C", 0.8328, 0.5026, 0.0137], ["C", 0.9969, 0.8333, 0.0135], ["C", 0.999, 0.335, 0.0148], ["Si", 0.1662, 0.6668, 0.0573], ["Si", 0.3328, 0.0003, 0.0573], ["Si", 0.1663, 0.1672, 0.0573], ["Si", 0.333, 0.5008, 0.057], ["Si", 0.4998, 0.8335, 0.0571], ["Si", 0.4999, 0.3344, 0.0574], ["Si", 0.6667, 0.6668, 0.0568], ["Si", 0.8333, 0.9998, 0.0576], ["Si", 0.6661, 0.1665, 0.0576], ["Si", 0.8334, 0.5009, 0.0571], ["Si", 0.9991, 0.8329, 0.0571], ["Si", 0.0001, 0.3338, 0.0578], ["C", 0.1667, 0.5, 0.0718], ["C", 0.3333, 0.8333, 0.0718], ["C", 0.1667, 1.0, 0.0718], ["C", 0.3333, 0.3333, 0.0718], ["C", 0.5, 0.6667, 0.0718], ["C", 0.5, 0.1667, 0.0718], ["C", 0.6667, 0.5, 0.0718], ["C", 0.8333, 0.8333, 0.0718], ["C", 0.6667, 1.0, 0.0718], ["C", 0.8333, 0.3333, 0.0718], ["C", 0.0, 0.6667, 0.0718], ["C", 0.0, 0.1667, 0.0718], ["Si", 0.1667, 0.5, 0.1151], ["Si", 0.3333, 0.8333, 0.1151], ["Si", 0.1667, 1.0, 0.1151], ["Si", 0.3333, 0.3333, 0.1151], ["Si", 0.5, 0.6667, 0.1151], ["Si", 0.5, 0.1667, 0.1151], ["Si", 0.6667, 0.5, 0.1151], ["Si", 0.8333, 0.8333, 0.1151], ["Si", 0.6667, 1.0, 0.1151], ["Si", 0.8333, 0.3333, 0.1151], ["Si", 0.0, 0.6667, 0.1151], ["Si", 0.0, 0.1667, 0.1151], ["C", 0.1667, 0.6667, 0.1295], ["C", 0.3333, 0.0, 0.1295], ["C", 0.1667, 0.1667, 0.1295], ["C", 0.3333, 0.5, 0.1295], ["C", 0.5, 0.8333, 0.1295], ["C", 0.5, 0.3333, 0.1295], ["C", 0.6667, 0.6667, 0.1295], ["C", 0.8333, 0.0, 0.1295], ["C", 0.6667, 0.1667, 0.1295], ["C", 0.8333, 0.5, 0.1295], ["C", 0.0, 0.8333, 0.1295], ["C", 0.0, 0.3333, 0.1295], ["Si", 0.1667, 0.6667, 0.1726], ["Si", 0.3333, 0.0, 0.1726], ["Si", 0.1667, 0.1667, 0.1726], ["Si", 0.3333, 0.5, 0.1726], ["Si", 0.5, 0.8333, 0.1726], ["Si", 0.5, 0.3333, 0.1726], ["Si", 0.6667, 0.6667, 0.1726], ["Si", 0.8333, 0.0, 0.1726], ["Si", 0.6667, 0.1667, 0.1726], ["Si", 0.8333, 0.5, 0.1726], ["Si", 0.0, 0.8333, 0.1726], ["Si", 0.0, 0.3333, 0.1726], ["C", 1.0, 0.5, 0.1869], ["C", 0.1667, 0.8333, 0.1869], ["C", 0.0, 0.0, 0.1869], ["C", 0.1667, 0.3333, 0.1869], ["C", 0.3333, 0.6667, 0.1869], ["C", 0.3333, 0.1667, 0.1869], ["C", 0.5, 0.5, 0.1869], ["C", 0.6667, 0.8333, 0.1869], ["C", 0.5, 1.0, 0.1869], ["C", 0.6667, 0.3333, 0.1869], ["C", 0.8333, 0.6667, 0.1869], ["C", 0.8333, 0.1667, 0.1869], ["Si", 1.0, 0.5, 0.2301], ["Si", 0.1667, 0.8333, 0.2301], ["Si", 0.0, 0.0, 0.2301], ["Si", 0.1667, 0.3333, 0.2301], ["Si", 0.3333, 0.6667, 0.2301], ["Si", 0.3333, 0.1667, 0.2301], ["Si", 0.5, 0.5, 0.2301], ["Si", 0.6667, 0.8333, 0.2301], ["Si", 0.5, 1.0, 0.2301], ["Si", 0.6667, 0.3333, 0.2301], ["Si", 0.8333, 0.6667, 0.2301], ["Si", 0.8333, 0.1667, 0.2301], ["C", 0.1667, 0.6667, 0.2445], ["C", 0.3333, 0.0, 0.2445], ["C", 0.1667, 0.1667, 0.2445], ["C", 0.3333, 0.5, 0.2445], ["C", 0.5, 0.8333, 0.2445], ["C", 0.5, 0.3333, 0.2445], ["C", 0.6667, 0.6667, 0.2445], ["C", 0.8333, 0.0, 0.2445], ["C", 0.6667, 0.1667, 0.2445], ["C", 0.8333, 0.5, 0.2445], ["C", 0.0, 0.8333, 0.2445], ["C", 0.0, 0.3333, 0.2445], ["H", 0.1667, 0.6667, 0.269], ["H", 0.3333, 0.0, 0.269], ["H", 0.1667, 0.1667, 0.269], ["H", 0.3333, 0.5, 0.269], ["H", 0.5, 0.8333, 0.269], ["H", 0.5, 0.3333, 0.269], ["H", 0.6667, 0.6667, 0.269], ["H", 0.8333, 0.0, 0.269], ["H", 0.6667, 0.1667, 0.269], ["H", 0.8333, 0.5, 0.269], ["H", 0.0, 0.8333, 0.269], ["H", 0.0, 0.3333, 0.269], ["Mg", 0.5145, 0.3516, 0.9387], ["Zr", 0.1094, 0.848, 0.8765], ["O", 0.6784, 0.8451, 0.9621], ["Zr", 0.0181, 0.8677, 0.6935], ["O", 0.2463, 0.9038, 0.7905], ["O", 0.2952, 0.3829, 0.8473], ["O", 0.0283, 0.9972, 0.7691], ["O", 0.6199, 0.5171, 0.9081], ["Zr", 0.1931, 0.1908, 0.7443], ["Zr", 0.6567, 0.9494, 0.8042], ["O", 0.3496, 0.3355, 0.7169], ["O", 0.6228, 0.2623, 0.7797], ["O", 0.4781, 0.8674, 0.8298], ["O", 0.3312, 0.656, 0.6633], ["O", 0.6037, 0.6721, 0.8525], ["O", 0.6693, 0.8394, 0.6623], ["Mg", 0.3179, 0.5111, 0.9378], ["O", 0.8409, 0.1717, 0.6633], ["O", 0.1584, 0.3283, 0.7724], ["O", 0.829, 0.1322, 0.7805], ["Mg", 0.4309, 0.0875, 0.7836], ["O", 0.1874, 0.9952, 0.7208], ["O", 0.1576, 0.4308, 0.9011], ["Zr", 0.978, 0.327, 0.9304], ["Zr", 0.1699, 0.1037, 0.931], ["O", 0.5353, 0.9842, 0.7723], ["O", 0.8444, 0.4726, 0.8414], ["O", 0.5534, 0.3669, 0.8551], ["O", 0.5865, 0.258, 0.9069], ["O", 0.7208, 0.8551, 0.9014], ["Zr", 0.2791, 0.7236, 0.8125], ["O", 0.6871, 0.0006, 0.7243], ["Zr", 0.5377, 0.8066, 0.8737], ["O", 0.3613, 0.1698, 0.6645], ["Zr", 0.7517, 0.4694, 0.8841], ["Mg", 0.6717, 0.0119, 0.6811], ["O", 0.3121, 0.6474, 0.8569], ["O", 0.5124, 0.6627, 0.7197], ["O", 0.0095, 0.1502, 0.7214], ["O", 0.517, 0.1634, 0.719], ["O", 0.6895, 0.822, 0.7748], ["Mg", 0.9934, 0.3029, 0.6938], ["O", 0.0458, 0.0001, 0.8811], ["O", 0.9971, 0.4923, 0.962], ["O", 0.8316, 0.816, 0.72], ["O", 0.7446, 0.5615, 0.7912], ["Zr", 0.6569, 0.6797, 0.6911], ["O", 0.0207, 0.1623, 0.916], ["Mg", 0.1549, 0.5099, 0.7623], ["O", 0.3452, 0.6706, 0.7754], ["Zr", 0.4648, 0.4923, 0.8747], ["O", 0.8295, 0.6649, 0.9597], ["O", 0.1651, 0.3438, 0.6646], ["O", 0.841, 0.6806, 0.6643], ["O", 0.1614, 0.8263, 0.9617], ["Zr", 0.3269, 0.8463, 0.9321], ["O", 0.3276, 0.6825, 0.9607], ["O", 0.9184, 0.4566, 0.903], ["Mg", 0.4788, 0.8083, 0.7437], ["Zr", 0.097, 0.52, 0.8654], ["Mg", 0.651, 0.1682, 0.9395], ["O", 0.6579, 0.3279, 0.9633], ["O", 0.7876, 0.1652, 0.9104], ["Zr", 0.1215, 0.2236, 0.8719], ["O", 0.3355, 0.1836, 0.9623], ["O", 0.8958, 0.6971, 0.8871], ["O", 0.3121, 0.1876, 0.7839], ["O", 0.8328, 0.17, 0.9642], ["O", 0.1138, 0.7127, 0.8433], ["O", 0.0049, 0.9936, 0.6623], ["O", 0.4991, 0.9963, 0.6632], ["O", 0.6218, 0.1641, 0.8445], ["O", 0.5006, 0.5005, 0.6644], ["Mg", 0.3237, 0.4819, 0.6924], ["O", 0.0191, 0.6886, 0.7124], ["Mg", 0.6571, 0.6885, 0.934], ["Zr", 0.9374, 0.6331, 0.8094], ["O", 0.1601, 0.3445, 0.9615], ["Mg", 0.686, 0.6367, 0.7573], ["Mg", 0.8184, 0.0048, 0.9336], ["O", 0.0037, 0.0037, 0.962], ["Zr", 0.4649, 0.1297, 0.8729], ["O", 0.3096, 0.2792, 0.9027], ["Mg", 0.2806, 0.3308, 0.8059], ["Mg", 0.0019, 0.274, 0.8084], ["Zr", 0.6932, 0.1888, 0.7466], ["Mg", 0.8265, 0.839, 0.8655], ["O", 0.3213, 0.8255, 0.7198], ["O", 0.062, 0.6392, 0.7746], ["O", 0.4533, 0.6373, 0.9059], ["Zr", 0.5118, 0.3208, 0.6957], ["O", 0.8456, 0.334, 0.7198], ["O", 0.1665, 0.4959, 0.7162], ["O", 0.0919, 0.1576, 0.8248], ["O", 0.9599, 0.8266, 0.8279], ["O", 0.155, 0.7123, 0.9047], ["Zr", 0.853, 0.9903, 0.7469], ["Mg", 0.7777, 0.1511, 0.8668], ["Mg", 0.9822, 0.6433, 0.9371], ["O", 0.6726, 0.5144, 0.7156], ["O", 0.9781, 0.2879, 0.8556], ["Mg", 0.3598, 0.9999, 0.6931], ["O", 0.6761, 0.3576, 0.6642], ["O", 0.0008, 0.507, 0.6643], ["Zr", 0.1815, 0.6613, 0.6925], ["O", 0.4889, 0.5059, 0.9612], ["O", 0.4901, 0.0005, 0.9616], ["O", 0.471, 0.9445, 0.8948], ["O", 0.1085, 0.4942, 0.8159], ["O", 0.2731, 0.0286, 0.8474], ["Mg", 0.6586, 0.3619, 0.8177], ["Zr", 0.1328, 0.0028, 0.8098], ["Mg", 0.1662, 0.8175, 0.749], ["O", 0.2624, 0.9918, 0.9102], ["O", 0.7492, 0.9731, 0.8464], ["O", 0.1747, 0.8422, 0.664], ["Mg", 0.8448, 0.4963, 0.6949]]}, "structure_after_r2scan": {"lattice_angstrom": [[9.228, 5.328, 0.0], [-9.228, 5.328, 0.0], [0.0, 0.0, 43.764]], "sites_fractional": [["Si", 0.0003, 0.499, 0.6266], ["Si", 0.1697, 0.8346, 0.6258], ["Si", 0.0021, 0.0004, 0.6257], ["Si", 0.1664, 0.3329, 0.6278], ["Si", 0.3358, 0.6645, 0.6261], ["Si", 0.3372, 0.1659, 0.6273], ["Si", 0.4991, 0.4974, 0.6258], ["Si", 0.6685, 0.8344, 0.6248], ["Si", 0.5002, 0.9992, 0.6264], ["Si", 0.6697, 0.3356, 0.6269], ["Si", 0.8368, 0.6681, 0.6263], ["Si", 0.8371, 0.1689, 0.6264], ["C", 0.1684, 0.6665, 0.6125], ["C", 0.3347, 1.0, 0.6119], ["C", 0.17, 0.1677, 0.613], ["C", 0.3341, 0.4982, 0.612], ["C", 0.5008, 0.8327, 0.6117], ["C", 0.5018, 0.3331, 0.6123], ["C", 0.6678, 0.6656, 0.6125], ["C", 0.8354, 0.0009, 0.6116], ["C", 0.668, 0.1676, 0.6126], ["C", 0.8354, 0.5013, 0.6123], ["C", 0.0022, 0.8331, 0.6117], ["C", 0.002, 0.3344, 0.612], ["Si", 0.1668, 0.6665, 0.5689], ["Si", 0.3334, 0.0001, 0.5687], ["Si", 0.1675, 0.1671, 0.5693], ["Si", 0.3332, 0.4992, 0.5688], ["Si", 0.4999, 0.8332, 0.5686], ["Si", 0.5, 0.333, 0.5689], ["Si", 0.6667, 0.6662, 0.5687], ["Si", 0.8337, 0.0004, 0.5686], ["Si", 0.6668, 0.167, 0.5691], ["Si", 0.8337, 0.5001, 0.5689], ["Si", 0.0004, 0.833, 0.5686], ["Si", 0.0003, 0.3335, 0.569], ["C", 0.1667, 0.5, 0.5544], ["C", 0.3333, 0.8333, 0.5544], ["C", 0.1667, 1.0, 0.5544], ["C", 0.3333, 0.3333, 0.5544], ["C", 0.5, 0.6667, 0.5544], ["C", 0.5, 0.1667, 0.5544], ["C", 0.6667, 0.5, 0.5544], ["C", 0.8333, 0.8333, 0.5544], ["C", 0.6667, 1.0, 0.5544], ["C", 0.8333, 0.3333, 0.5544], ["C", 0.0, 0.6667, 0.5544], ["C", 0.0, 0.1667, 0.5544], ["Si", 0.1667, 0.5, 0.5111], ["Si", 0.3333, 0.8333, 0.5111], ["Si", 0.1667, 1.0, 0.5111], ["Si", 0.3333, 0.3333, 0.5111], ["Si", 0.5, 0.6667, 0.5111], ["Si", 0.5, 0.1667, 0.5111], ["Si", 0.6667, 0.5, 0.5111], ["Si", 0.8333, 0.8333, 0.5111], ["Si", 0.6667, 1.0, 0.5111], ["Si", 0.8333, 0.3333, 0.5111], ["Si", 0.0, 0.6667, 0.5111], ["Si", 0.0, 0.1667, 0.5111], ["C", 0.1667, 0.6667, 0.4967], ["C", 0.3333, 0.0, 0.4967], ["C", 0.1667, 0.1667, 0.4967], ["C", 0.3333, 0.5, 0.4967], ["C", 0.5, 0.8333, 0.4967], ["C", 0.5, 0.3333, 0.4967], ["C", 0.6667, 0.6667, 0.4967], ["C", 0.8333, 0.0, 0.4967], ["C", 0.6667, 0.1667, 0.4967], ["C", 0.8333, 0.5, 0.4967], ["C", 0.0, 0.8333, 0.4967], ["C", 0.0, 0.3333, 0.4967], ["Si", 0.1667, 0.6667, 0.4536], ["Si", 0.3333, 0.0, 0.4536], ["Si", 0.1667, 0.1667, 0.4536], ["Si", 0.3333, 0.5, 0.4536], ["Si", 0.5, 0.8333, 0.4536], ["Si", 0.5, 0.3333, 0.4536], ["Si", 0.6667, 0.6667, 0.4536], ["Si", 0.8333, 0.0, 0.4536], ["Si", 0.6667, 0.1667, 0.4536], ["Si", 0.8333, 0.5, 0.4536], ["Si", 0.0, 0.8333, 0.4536], ["Si", 0.0, 0.3333, 0.4536], ["C", 1.0, 0.5, 0.4393], ["C", 0.1667, 0.8333, 0.4393], ["C", 0.0, 0.0, 0.4393], ["C", 0.1667, 0.3333, 0.4393], ["C", 0.3333, 0.6667, 0.4393], ["C", 0.3333, 0.1667, 0.4393], ["C", 0.5, 0.5, 0.4393], ["C", 0.6667, 0.8333, 0.4393], ["C", 0.5, 1.0, 0.4393], ["C", 0.6667, 0.3333, 0.4393], ["C", 0.8333, 0.6667, 0.4393], ["C", 0.8333, 0.1667, 0.4393], ["Si", 1.0, 0.5, 0.3961], ["Si", 0.1667, 0.8333, 0.3961], ["Si", 0.0, 0.0, 0.3961], ["Si", 0.1667, 0.3333, 0.3961], ["Si", 0.3333, 0.6667, 0.3961], ["Si", 0.3333, 0.1667, 0.3961], ["Si", 0.5, 0.5, 0.3961], ["Si", 0.6667, 0.8333, 0.3961], ["Si", 0.5, 1.0, 0.3961], ["Si", 0.6667, 0.3333, 0.3961], ["Si", 0.8333, 0.6667, 0.3961], ["Si", 0.8333, 0.1667, 0.3961], ["C", 0.1667, 0.6667, 0.3816], ["C", 0.3333, 0.0, 0.3816], ["C", 0.1667, 0.1667, 0.3816], ["C", 0.3333, 0.5, 0.3816], ["C", 0.5, 0.8333, 0.3816], ["C", 0.5, 0.3333, 0.3816], ["C", 0.6667, 0.6667, 0.3816], ["C", 0.8333, 0.0, 0.3816], ["C", 0.6667, 0.1667, 0.3816], ["C", 0.8333, 0.5, 0.3816], ["C", 0.0, 0.8333, 0.3816], ["C", 0.0, 0.3333, 0.3816], ["H", 0.1667, 0.6667, 0.3572], ["H", 0.3333, 0.0, 0.3572], ["H", 0.1667, 0.1667, 0.3572], ["H", 0.3333, 0.5, 0.3572], ["H", 0.5, 0.8333, 0.3572], ["H", 0.5, 0.3333, 0.3572], ["H", 0.6667, 0.6667, 0.3572], ["H", 0.8333, 0.0, 0.3572], ["H", 0.6667, 0.1667, 0.3572], ["H", 0.8333, 0.5, 0.3572], ["H", 0.0, 0.8333, 0.3572], ["H", 0.0, 0.3333, 0.3572], ["Si", 0.9966, 0.4965, 0.0], ["Si", 0.1621, 0.8312, 0.9998], ["Si", 0.9979, 0.9983, 0.0001], ["Si", 0.1624, 0.3337, 0.9996], ["Si", 0.3306, 0.6689, 0.9993], ["Si", 0.3317, 0.1686, 0.0004], ["Si", 0.4965, 0.5011, 0.9993], ["Si", 0.6668, 0.8341, 0.9992], ["Si", 0.4966, 0.9988, 0.0001], ["Si", 0.6647, 0.3329, 0.0003], ["Si", 0.8297, 0.6647, 0.9976], ["Si", 0.8317, 0.1653, 0.0019], ["C", 0.1637, 0.6657, 0.0139], ["C", 0.3301, 0.9996, 0.0137], ["C", 0.1646, 0.1673, 0.0139], ["C", 0.3303, 0.5013, 0.0135], ["C", 0.4985, 0.8333, 0.0137], ["C", 0.4981, 0.3348, 0.0142], ["C", 0.6646, 0.6659, 0.0134], ["C", 0.8326, 0.999, 0.0147], ["C", 0.6635, 0.1649, 0.0145], ["C", 0.8319, 0.5, 0.0138], ["C", 0.9966, 0.8311, 0.0137], ["C", 0.998, 0.3326, 0.015], ["Si", 0.166, 0.6663, 0.0573], ["Si", 0.3326, 0.9998, 0.0573], ["Si", 0.1662, 0.1668, 0.0573], ["Si", 0.3328, 0.5004, 0.0571], ["Si", 0.4998, 0.8331, 0.0571], ["Si", 0.4997, 0.3339, 0.0573], ["Si", 0.6665, 0.6663, 0.0568], ["Si", 0.8332, 0.9994, 0.0576], ["Si", 0.6658, 0.1661, 0.0576], ["Si", 0.8331, 0.5004, 0.0571], ["Si", 0.999, 0.8324, 0.0571], ["Si", 0.9999, 0.3334, 0.0578], ["C", 0.1667, 0.5, 0.0718], ["C", 0.3333, 0.8333, 0.0718], ["C", 0.1667, 1.0, 0.0718], ["C", 0.3333, 0.3333, 0.0718], ["C", 0.5, 0.6667, 0.0718], ["C", 0.5, 0.1667, 0.0718], ["C", 0.6667, 0.5, 0.0718], ["C", 0.8333, 0.8333, 0.0718], ["C", 0.6667, 1.0, 0.0718], ["C", 0.8333, 0.3333, 0.0718], ["C", 0.0, 0.6667, 0.0718], ["C", 0.0, 0.1667, 0.0718], ["Si", 0.1667, 0.5, 0.1151], ["Si", 0.3333, 0.8333, 0.1151], ["Si", 0.1667, 1.0, 0.1151], ["Si", 0.3333, 0.3333, 0.1151], ["Si", 0.5, 0.6667, 0.1151], ["Si", 0.5, 0.1667, 0.1151], ["Si", 0.6667, 0.5, 0.1151], ["Si", 0.8333, 0.8333, 0.1151], ["Si", 0.6667, 1.0, 0.1151], ["Si", 0.8333, 0.3333, 0.1151], ["Si", 0.0, 0.6667, 0.1151], ["Si", 0.0, 0.1667, 0.1151], ["C", 0.1667, 0.6667, 0.1295], ["C", 0.3333, 0.0, 0.1295], ["C", 0.1667, 0.1667, 0.1295], ["C", 0.3333, 0.5, 0.1295], ["C", 0.5, 0.8333, 0.1295], ["C", 0.5, 0.3333, 0.1295], ["C", 0.6667, 0.6667, 0.1295], ["C", 0.8333, 0.0, 0.1295], ["C", 0.6667, 0.1667, 0.1295], ["C", 0.8333, 0.5, 0.1295], ["C", 0.0, 0.8333, 0.1295], ["C", 0.0, 0.3333, 0.1295], ["Si", 0.1667, 0.6667, 0.1726], ["Si", 0.3333, 0.0, 0.1726], ["Si", 0.1667, 0.1667, 0.1726], ["Si", 0.3333, 0.5, 0.1726], ["Si", 0.5, 0.8333, 0.1726], ["Si", 0.5, 0.3333, 0.1726], ["Si", 0.6667, 0.6667, 0.1726], ["Si", 0.8333, 0.0, 0.1726], ["Si", 0.6667, 0.1667, 0.1726], ["Si", 0.8333, 0.5, 0.1726], ["Si", 0.0, 0.8333, 0.1726], ["Si", 0.0, 0.3333, 0.1726], ["C", 1.0, 0.5, 0.1869], ["C", 0.1667, 0.8333, 0.1869], ["C", 0.0, 0.0, 0.1869], ["C", 0.1667, 0.3333, 0.1869], ["C", 0.3333, 0.6667, 0.1869], ["C", 0.3333, 0.1667, 0.1869], ["C", 0.5, 0.5, 0.1869], ["C", 0.6667, 0.8333, 0.1869], ["C", 0.5, 1.0, 0.1869], ["C", 0.6667, 0.3333, 0.1869], ["C", 0.8333, 0.6667, 0.1869], ["C", 0.8333, 0.1667, 0.1869], ["Si", 1.0, 0.5, 0.2301], ["Si", 0.1667, 0.8333, 0.2301], ["Si", 0.0, 0.0, 0.2301], ["Si", 0.1667, 0.3333, 0.2301], ["Si", 0.3333, 0.6667, 0.2301], ["Si", 0.3333, 0.1667, 0.2301], ["Si", 0.5, 0.5, 0.2301], ["Si", 0.6667, 0.8333, 0.2301], ["Si", 0.5, 1.0, 0.2301], ["Si", 0.6667, 0.3333, 0.2301], ["Si", 0.8333, 0.6667, 0.2301], ["Si", 0.8333, 0.1667, 0.2301], ["C", 0.1667, 0.6667, 0.2445], ["C", 0.3333, 0.0, 0.2445], ["C", 0.1667, 0.1667, 0.2445], ["C", 0.3333, 0.5, 0.2445], ["C", 0.5, 0.8333, 0.2445], ["C", 0.5, 0.3333, 0.2445], ["C", 0.6667, 0.6667, 0.2445], ["C", 0.8333, 0.0, 0.2445], ["C", 0.6667, 0.1667, 0.2445], ["C", 0.8333, 0.5, 0.2445], ["C", 0.0, 0.8333, 0.2445], ["C", 0.0, 0.3333, 0.2445], ["H", 0.1667, 0.6667, 0.269], ["H", 0.3333, 0.0, 0.269], ["H", 0.1667, 0.1667, 0.269], ["H", 0.3333, 0.5, 0.269], ["H", 0.5, 0.8333, 0.269], ["H", 0.5, 0.3333, 0.269], ["H", 0.6667, 0.6667, 0.269], ["H", 0.8333, 0.0, 0.269], ["H", 0.6667, 0.1667, 0.269], ["H", 0.8333, 0.5, 0.269], ["H", 0.0, 0.8333, 0.269], ["H", 0.0, 0.3333, 0.269], ["Mg", 0.5089, 0.3423, 0.9391], ["Zr", 0.1076, 0.8378, 0.8766], ["O", 0.6771, 0.8397, 0.9623], ["Zr", 0.0173, 0.8623, 0.6935], ["O", 0.2419, 0.8937, 0.7903], ["O", 0.2922, 0.3726, 0.8482], ["O", 0.0245, 0.9866, 0.7694], ["O", 0.619, 0.508, 0.9087], ["Zr", 0.1905, 0.1817, 0.7444], ["Zr", 0.6523, 0.9422, 0.8047], ["O", 0.3479, 0.3289, 0.7175], ["O", 0.6204, 0.2506, 0.7803], ["O", 0.4732, 0.8546, 0.8298], ["O", 0.3308, 0.6528, 0.6637], ["O", 0.5997, 0.6597, 0.853], ["O", 0.6671, 0.8343, 0.6628], ["Mg", 0.316, 0.5046, 0.9383], ["O", 0.839, 0.1673, 0.6635], ["O", 0.1557, 0.3175, 0.7728], ["O", 0.8268, 0.1242, 0.7808], ["Mg", 0.4253, 0.0766, 0.7819], ["O", 0.1858, 0.9878, 0.7211], ["O", 0.1539, 0.4231, 0.9014], ["Zr", 0.9753, 0.3205, 0.9309], ["Zr", 0.166, 0.0932, 0.931], ["O", 0.5318, 0.9752, 0.7722], ["O", 0.84, 0.4629, 0.8412], ["O", 0.549, 0.3544, 0.8558], ["O", 0.5814, 0.247, 0.9072], ["O", 0.7178, 0.8462, 0.9018], ["Zr", 0.2727, 0.7108, 0.8128], ["O", 0.6857, 0.9942, 0.7245], ["Zr", 0.5343, 0.7952, 0.8737], ["O", 0.3589, 0.1653, 0.6648], ["Zr", 0.7475, 0.458, 0.8844], ["Mg", 0.671, 0.0069, 0.6813], ["O", 0.3081, 0.6385, 0.8575], ["O", 0.516, 0.6543, 0.7213], ["O", 0.007, 0.1433, 0.7219], ["O", 0.5128, 0.1562, 0.7199], ["O", 0.6862, 0.8158, 0.775], ["Mg", 0.9922, 0.2952, 0.6938], ["O", 0.0461, 0.9919, 0.8828], ["O", 0.995, 0.4874, 0.9623], ["O", 0.8308, 0.8109, 0.7197], ["O", 0.7348, 0.5534, 0.7913], ["Zr", 0.6564, 0.6742, 0.691], ["O", 0.0186, 0.1552, 0.9164], ["Mg", 0.1503, 0.4978, 0.7626], ["O", 0.3401, 0.6602, 0.7755], ["Zr", 0.4622, 0.4809, 0.8755], ["O", 0.8287, 0.6617, 0.9601], ["O", 0.1638, 0.3393, 0.6647], ["O", 0.8397, 0.6762, 0.6646], ["O", 0.1607, 0.8235, 0.9617], ["Zr", 0.3257, 0.8393, 0.9326], ["O", 0.3272, 0.6776, 0.961], ["O", 0.9142, 0.4485, 0.9034], ["Mg", 0.4757, 0.8002, 0.7441], ["Zr", 0.0943, 0.5099, 0.8654], ["Mg", 0.6486, 0.1619, 0.9401], ["O", 0.6553, 0.3227, 0.9634], ["O", 0.7848, 0.1578, 0.9109], ["Zr", 0.1185, 0.2151, 0.8725], ["O", 0.3315, 0.1772, 0.9624], ["O", 0.8935, 0.6883, 0.8872], ["O", 0.3093, 0.179, 0.7842], ["O", 0.8307, 0.1654, 0.9645], ["O", 0.1075, 0.7, 0.843], ["O", 0.0032, 0.9894, 0.6628], ["O", 0.4986, 0.9927, 0.6636], ["O", 0.6197, 0.1523, 0.845], ["O", 0.498, 0.4958, 0.6646], ["Mg", 0.3219, 0.4742, 0.6926], ["O", 0.0167, 0.6817, 0.7129], ["Mg", 0.6563, 0.681, 0.9348], ["Zr", 0.9265, 0.6243, 0.8095], ["O", 0.157, 0.3409, 0.9619], ["Mg", 0.6686, 0.6252, 0.7575], ["Mg", 0.8148, 0.9977, 0.9338], ["O", 0.0031, 0.9993, 0.9624], ["Zr", 0.461, 0.1167, 0.8735], ["O", 0.307, 0.2741, 0.9041], ["Mg", 0.2772, 0.3223, 0.8066], ["Mg", 0.9987, 0.2627, 0.8089], ["Zr", 0.6912, 0.1802, 0.7468], ["Mg", 0.8234, 0.8285, 0.866], ["O", 0.3177, 0.8166, 0.7202], ["O", 0.0552, 0.6267, 0.7758], ["O", 0.4505, 0.6268, 0.906], ["Zr", 0.5094, 0.3135, 0.696], ["O", 0.8445, 0.3278, 0.7205], ["O", 0.1648, 0.4896, 0.7165], ["O", 0.0895, 0.1473, 0.8255], ["O", 0.9581, 0.8195, 0.8289], ["O", 0.1517, 0.7047, 0.9051], ["Zr", 0.8505, 0.9818, 0.7475], ["Mg", 0.7745, 0.1391, 0.8675], ["Mg", 0.9785, 0.6363, 0.9372], ["O", 0.6697, 0.5066, 0.7154], ["O", 0.9741, 0.2766, 0.8562], ["Mg", 0.357, 0.9922, 0.6933], ["O", 0.6738, 0.3526, 0.6645], ["O", 0.9986, 0.5018, 0.6645], ["Zr", 0.1789, 0.6538, 0.6926], ["O", 0.4873, 0.5004, 0.9614], ["O", 0.4876, 0.9946, 0.9618], ["O", 0.4707, 0.9339, 0.8953], ["O", 0.1121, 0.4811, 0.8164], ["O", 0.2701, 0.0172, 0.8476], ["Mg", 0.6527, 0.3442, 0.8188], ["Zr", 0.1314, 0.9942, 0.81], ["Mg", 0.1592, 0.8041, 0.7494], ["O", 0.2647, 0.9855, 0.9098], ["O", 0.7444, 0.9611, 0.8467], ["O", 0.1734, 0.8374, 0.6643], ["Mg", 0.8421, 0.4895, 0.6953]]}, "definitions": "The barrier for holes is the channel's valence edge less the insulator's, and that for electrons is the insulator's conduction edge less the channel's. By our own rule, the glass's valence edge passes over one filled level for every 20 anions, which in oxides usually puts it 0.2 to 0.7 eV under the highest, and with nitrogen can put it further. Its conduction edge passes over up to as many empty levels that are spread over fewer than ten atoms.", "notes_on_the_results": {"known_limit": "Against 12 measured cases on GaN and SiC, ten of this method's conduction edges were within about 0.8 eV, as often high as low. MgO's was about 3 eV too low, and that of an oxide of Al and Ti 1.5 eV too high. So a change in the barrier for electrons between insulators was no better than predicting none. "}, "run_times": ["r²SCAN and HSE06 on the channel's crystal (8 atoms): 8 s on 16 vCPUs (Intel Xeon).", "melt, quench and vibrations of the glass with PET-MAD, 6 runs (110 atoms): 1,913 to 2,056 s each on 4 vCPUs (AMD EPYC).", "r²SCAN relaxation of the glass in the DFT code, 6 runs (110 atoms): 125 to 583 s each on 16 vCPUs (AMD EPYC).", "levels of the glass in the DFT code, once with HSE06 and twice with dielectric-dependent PBE0, 6 runs (110 atoms): 225 to 669 s each on 16 vCPUs (AMD EPYC).", "melt and quench of the insulator on the channel with PET-MAD, 10 runs (285 atoms): 1,089 to 1,690 s each on 16 vCPUs (AMD EPYC, Intel Xeon).", "r²SCAN relaxation of the stack in the DFT code, 10 runs (381 atoms): 170 to 395 s each on 16 vCPUs (AMD EPYC, Intel Xeon)."]}